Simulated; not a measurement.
{"formula": "AgWO4", "space_group": "P2/c", "property": "magnetic ground state among collinear orders", "method": {"name": "r²SCAN", "program": "dft", "known_error": "On insulators without a U in our tests, it told rightly whether a magnet has a net moment or is an antiferromagnet in 124 of 135, missed measured ordered moments by 0.4 μB on average, and gave an order to 9 of 22 that really have none. Its competing phases and elements may have used any of our builds. Put on one zero, their energies agreed within 0.13 meV per atom in nine of ten, but about one magnetic run in fifty ended in another state."}, "notes": ["The moments are spins alone, and a site's is that within a sphere whose radius is about 0.4 of its atom's shortest bond.", "A label such as O1 counts that element's sites, in the structure's order.", "The values with spin–orbit coupling rest on a further run, with no atom moved and the spins started along c. All the others leave it out."], "caution": "Some of these results are doubtful; see the notes after them.", "structure": {"cell": {"a": 4.969, "b": 6.103, "c": 4.991, "beta": 93.4}, "sites": [["Ag", "2e", 0, 0.1812, 0.25], ["W", "2f", 0.5, 0.6685, 0.25], ["O", "4g", 0.2573, 0.1446, 0.5952], ["O", "4g", 0.2978, 0.4045, 0.0483]], "relaxed_in": "r²SCAN", "starting_structure": "a calculated one from the Open Quantum Materials Database"}, "values": {"magnetic_order": "antiferromagnetic", "kind_of_order_is_decided_in_this_method": true, "net_moment_μB_per_formula_unit": 0.0, "site_moments_μB": {"Ag": [0.41, -0.41], "O1": [0.09, -0.09]}, "with_spin_orbit": {"sizes_of_spin_moments_μB": {"Ag": 0.4}}, "without_it_on_the_same_k_points": {"sizes_of_spin_moments_μB": {"Ag": 0.41}}, "list_of_orders": [{"order": "the ground state's order (spins opposed in none of the Ag–Ag pairs at 3.32 Å, none at 4.63 Å, all at 4.97 Å and none at 5.00 Å)", "energy_meV_per_magnetic_atom": -13.3}, {"order": "spins opposed in none of the Ag–Ag pairs at 3.32 Å, all at 4.63 Å, all at 4.97 Å and none at 5.00 Å", "energy_meV_per_magnetic_atom": -8.9}, {"order": "spins opposed in all of the Ag–Ag pairs at 3.32 Å, none at 4.63 Å, all at 4.97 Å and none at 5.00 Å", "energy_meV_per_magnetic_atom": -6.8}, {"order": "spins opposed in none of the Ag–Ag pairs at 3.32 Å, all at 4.63 Å, none at 4.97 Å and none at 5.00 Å", "energy_meV_per_magnetic_atom": -2.0}, {"order": "parallel spins", "energy_meV_per_magnetic_atom": 0}]}, "ground_state": {"method": "r²SCAN", "program": "dft", "energy_above_hull_meV_per_atom": 44}, "notes_on_the_results": {"notes": ["By their coarse meshes of k-points, the list's energies can be several meV off.", "In a separate calculation of its elastic constants at 0 K, a strain lowered the structure's energy, so it came out mechanically unstable. These values are for it undistorted.", "Spins are parallel out to 4.62 Å, and opposed in all of the Ag–Ag pairs at 4.97 Å and in none at 4.99 Å. The spins form alternating (100) layers, 5.0 Å apart.", "This is the lowest state found from 12 collinear starts. The list's distances and energies, per Ag, are from rougher runs with fewer k-points, on the structure relaxed from parallel spins. With the two compared states relaxed and with the full k-points, this state lies 14.0 meV per Ag below parallel spins. The list leaves out further states, from −1.5 up.", "Without a U, the gap in r²SCAN of a compound with moments on an open d shell can be several times too narrow."]}}